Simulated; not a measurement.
{"formula": "Y4Al2O9", "space_group": "P2_1/c", "property": "point defect", "of": {"defect": "Mg on Y's site", "site": ["Y", "4e", 0.3394, 0.1272, 0.9382]}, "method": {"name": "HSE06 supercell at one k-point, with the atoms held where r²SCAN left them after a search in PBEsol, and corrected for its size", "program": "VASP 6.6.1, with our DFT code for the band gap and the permittivities, and pydefect 0.10.1 for the correction", "known_error": "Only two deep acceptors' levels were checked, which were 0.06 and 0.13 eV deeper than measured; it binds localised holes less deeply than our study in r²SCAN, by up to 2 eV in the widest gaps."}, "notes": ["This Mg has no valence electron left to give once the defect's charge is −1, so at +1 the further holes are on the host's atoms. Only the nearest neighbours are listed, so longer bonds may be left out.", "The remaining notes are on the crystal's structure and ground state.", "The gap in r²SCAN is typically 20 to 30% too narrow, by our tests."], "caution": "Some of these results are doubtful; see the notes after them.", "values": {"host_band_gap_eV": 6.04, "stable_charges": [2, 1, -1], "transition_levels": [{"charges": "+2/+1", "above_valence_band_eV": 0.83, "below_conduction_band_eV": 5.21}, {"charges": "+1/-1", "above_valence_band_eV": 1.3, "below_conduction_band_eV": 4.74}]}, "structure": {"cell": {"a": 7.373, "b": 10.47, "c": 11.136, "beta": 108.53}, "sites": [["Y", "4e", 0.0232, 0.0956, 0.3064], ["Y", "4e", 0.1624, 0.621, 0.5845], ["Y", "4e", 0.3394, 0.1272, 0.9382], ["Y", "4e", 0.476, 0.6098, 0.2146], ["Al", "4e", 0.217, 0.1798, 0.6277], ["Al", "4e", 0.3459, 0.6777, 0.886], ["O", "4e", 0.0738, 0.2349, 0.4807], ["O", "4e", 0.0777, 0.506, 0.3932], ["O", "4e", 0.2115, 0.0171, 0.653], ["O", "4e", 0.2107, 0.7366, 0.2526], ["O", "4e", 0.2309, 0.2387, 0.2687], ["O", "4e", 0.304, 0.5185, 0.8389], ["O", "4e", 0.3628, 0.731, 0.0378], ["O", "4e", 0.4334, 0.2391, 0.6163], ["O", "4e", 0.436, 0.5074, 0.608]], "relaxed_in": "r²SCAN", "starting_structure": "a measured one from the Crystallography Open Database"}, "ground_state": {"method": "r²SCAN", "program": "our DFT code", "energy_above_hull_meV_per_atom": 20, "magnetic_order": "none"}, "notes_on_the_results": {"notes": ["Charges from +3 to −1 were calculated, in a supercell of 120 atoms whose images lie 11.2 Å apart. There, at one mean-value k-point, away from Γ, VASP relaxed 18 defect structures with PBEsol, and then, with r²SCAN, the best at each charge that the defect held. A relaxation stops, often at its first step in the second functional, once it is predicted to gain under 4 meV more in the first or 8 meV in the second, and that gain is counted. One that runs out of steps may have up to 50 meV left. The size correction (after Kumagai and Oba) uses a static permittivity of 11.9 to 15.7 by axis. Of three sites it is on the one that is lowest at a charge of −1, by 0.06 and 0.10 eV in PBEsol. Its other charges were started only there, and on another site its levels may differ. Of the four sites that Y has, only three were calculated.", "VASP then ran HSE06 on five of the defect's structures and on the perfect cell, with the atoms held. Those are the states that were stable in r²SCAN or might become so, and the hybrid hasn't tested any other charge. The valence-band top is the perfect cell's highest level, moved by r²SCAN's step from its k-point to the true top, and the gap of 6.0 eV is HSE06's by our DFT code.", "As the Fermi level rises through the gap, the defect's charge goes from +2 to +1, then −1. (+2/+1) lies 0.83 eV above the valence-band top and 5.21 eV below the conduction-band bottom. (+1/−1) lies 1.30 eV above the valence-band top and 4.74 eV below the conduction-band bottom. It takes more than one electron at once (negative U), and there the charge 0 lies 0.41 eV higher.", "Counting from the valence-band top, the study from r²SCAN's energies, in the same gap, has (+2/0) unsettled at 0.92 eV; (0/−1) at 1.52 eV. That study's energy at a charge of 0 isn't plain r²SCAN's, whose self-interaction tends to spread a carrier. The trapped hole's energy is taken from its orbital, as calculated in the same structure without that carrier.", "At a charge of −1, it has 5 O at 2.11 to 2.24 Å, where Y had 7 O at 2.26 to 2.59 Å (of which 2 O are now 3.01 to 3.07 Å away). At a charge of +1, it has 6 O at 2.01 to 2.34 Å, where Y had 7 O at 2.26 to 2.59 Å (of which 1 O is now 3.23 Å away), and lies 0.5 Å off the site, and one O atom has moved 1.0 Å towards the defect's site, and two O have formed a bond of 1.54 Å. At a charge of +2, with one unpaired electron and 83% of the atoms' spin on two O, it has 6 O at 1.96 to 2.40 Å, where Y had 7 O at 2.26 to 2.59 Å (of which 1 O is now 3.13 Å away), and lies 0.7 Å off the site, and one O atom has moved 1.1 Å towards the defect's site, and two O have formed a bond of 1.39 Å.", "At a charge of +2, HSE06 leaves a force of 1.8 eV/Å, net of any in the perfect cell, on an atom, so that state might gain up to some tenths of an eV by relaxing. With self-interaction taken out, the study in r²SCAN traps a hole 1.52 eV from the valence-band top, at a charge of 0. Methods can differ by half an eV or more on such a carrier, even on one structure.", "In the study in r²SCAN, the last hole at a charge of +2 is bound hardly more deeply, if at all, than one that traps itself in the perfect crystal, which gains 0.98 eV with its self-interaction avoided. So it may belong or pass to the host, and that charge may not be stable. HSE06 often makes so wide a gap too narrow, by a few tenths of an eV or, in the widest, by over 2 eV, so levels may lie further from one edge or both than is given, and one just inside the true gap may be missed."]}, "run_times": {"this_property": ["Our DFT code, r²SCAN single point (60 atoms, 12 k-points): 19 s on 4 vCPUs (AMD EPYC 9R45).", "Our DFT code, HSE06 single point with band energies (60 atoms, 6 k-points, bands at 1 k-point): 3.1 min on 32 vCPUs (AMD EPYC).", "Our DFT code, r²SCAN single point with band energies (60 atoms, 24 k-points, bands at 4 k-points): 19 s on 16 vCPUs (AMD EPYC).", "Our DFT code, r²SCAN DFPT Γ-point phonons, permittivity and Born charges with their ground state (60 atoms, 12 k-points, further k-points of its own for the field's response): 4.7 min on 16 vCPUs (AMD EPYC).", "pydefect, finite-size charge corrections, 33 runs: 2 to 4 s each on 4 vCPUs, summing to 84 s.", "Its runs, timed or not, include those on the perfect crystal, and the semilocal search for the defect's structures."]}}